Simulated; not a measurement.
{"formula": "ZrFe4P2", "space_group": "P4_2/mnm", "property": "orbital make-up of the electronic states", "method": {"name": "r²SCAN, with Löwdin's projections of the states", "program": "our DFT code", "known_error": "In our tests on 61 crystals, our DFT code and VASP agreed within 0.05 eV on a centre and 1 point on a share nine times in ten, but another choice of orbitals often changes a share by 10 to 60% of itself, and typically moves a centre by 0.1 eV, or by 0.3 for an early metal's d and 0.7 for a metal's p."}, "notes": ["Our DFT code projects the states on free atoms' orbitals, made orthogonal by Löwdin's method, and our own script averages over energy, so counts and shares are approximate.", "A shell's centre is the mean energy of the middle 80% of its filled states, over all its element's atoms, and its marks are the means around their 10% and 90% points. Its count includes its share of the bonds, so a formally empty shell has one too.", "Energies are from the Fermi level, and states are counted down to −12 eV, or −17 for Zr 4d and P 3p. A shell may have gaps between its marks, so its centre is a mean and needn't be a level. Weight in a distant band can pull a mark far out, and the centre too.", "Densities of states are of both spins, and are converged to about 5%, except beside narrow peaks and in dips. Those at the Fermi level are averaged over about 0.1 eV, so beside a steep edge they take in its tail.", "The rest of the states lies in shells that aren't named, such as most elements' outer s, or in no orbital, as between the atoms. Most metals' empty p shells aren't projected on, so their neighbours' counts and shares take in part of that weight.", "The remaining notes are on the crystal's structure and ground state.", "r²SCAN can give a metal moments that are too large, or that the real one lacks, and can choose the wrong order."], "values": {"filled_shells": {"Zr 4d": {"electrons_per_atom": 3.3, "centre_eV": -3.0, "lower_mark_eV": -8.0, "upper_mark_eV": -0.6}, "Fe 3d": {"electrons_per_atom": 6.8, "centre_eV": -2.73, "lower_mark_eV": -5.1, "upper_mark_eV": -0.8}, "P 3p": {"electrons_per_atom": 3.9, "centre_eV": -5.27, "lower_mark_eV": -7.1, "upper_mark_eV": -1.9}}, "states_at_the_fermi_level_per_eV_per_atom": 0.55, "mean_states_per_eV_per_atom_in_ranges_from_the_fermi_level": {"−1.5 to 0 eV": 0.77, "−0.3 to 0 eV": 0.55, "0 to 0.3 eV": 0.55, "0 to 1.5 eV": 0.67}, "shares_at_the_fermi_level_percent": {"Fe 3d": 74, "Zr 4d": 11, "P 3p": 7, "the rest": 7}, "states_at_the_fermi_level_per_eV_per_atom_of_its_element": {"Zr 4d": 0.44, "Fe 3d": 0.71, "P 3p": 0.14}}, "structure": {"cell": {"a": 7.03, "c": 3.636}, "sites": [["Zr", "2a", 0, 0, 0], ["Fe", "8i", 0.1597, 0.5898, 0], ["P", "4f", 0.289, 0.289, 0]], "relaxed_in": "r²SCAN", "starting_structure": "a calculated one from the Materials Project"}, "ground_state": {"method": "r²SCAN", "program": "our DFT code", "energy_above_hull_meV_per_atom": 0, "magnetic_order": "ferromagnetic"}, "notes_on_the_results": {"notes": ["Within 1.5 eV of the Fermi level the density of states, per eV and atom and averaged over about 0.1 eV, is highest (1.17) at the lower end of that range. Within 1.5 eV of the Fermi level it is lowest (0.54) at −0.15 eV."]}, "run_times": {"this_property": ["Our DFT code, r²SCAN single point with density of states (14 atoms, 250 k-points, 1,800-point k-mesh for the density of states, spin-polarised): 55 s on 16 vCPUs (AMD EPYC)."]}}